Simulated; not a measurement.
{"formula": "Nd2CuO4", "space_group": "I4/mmm", "property": "formation and cohesive energy", "units": {"formation energy": "eV per atom"}, "notes": ["The measured volume is a single paper's, mostly at room temperature, and other papers' can differ from it by 1 or 2%.", "These energies are for 0 K, without zero-point motion, and without spin–orbit coupling unless their method names it.", "The starting structure is a measured one from the Crystallography Open Database, with 7 atoms in the primitive cell.", "Our PAW files hold the 4f electrons of Nd in the core, as those of a trivalent ion, so its 4f moments and levels are left out unless a method treats that shell by name.", "The ground states with a U are in r²SCAN+U (U = 3 eV on Cu).", "Each ground state has the lowest of a few collinear magnetic orders, which needn't be the real crystal's.", "A method without structure_from relaxed the crystal itself. Its time sums all of its runs on this crystal, with any search of magnetic orders. A method with structure_from starts from that ground state, whose runs its time leaves out, and so does one with relaxed_again_from, which then relaxes the crystal by its own method. Runs on elements and free atoms, which many crystals share, are mostly left out too. Machines differ, so like runs' times can differ severalfold. K-points are counted before symmetry."], "notes_on_several_methods": [{"methods": ["PBE in VASP 6.6.1", "BEEF-vdW", "optB86b-vdW", "optB88-vdW", "rev-vdW-DF2", "revPBE+D3", "rVV10", "vdW-DF2", "vdW-DF3-opt2", "revTPSS"], "note": "The ground state's runs didn't search the filling of the open d or f shell, so a state of lower energy, perhaps with a gap, may have been missed."}], "calculated": {"the local density approximation": [{"method": "LDA", "program": "our DFT code", "notes": ["Its PAW files were made for PBE, and in tests two programs' LDA formation energies typically differed by 0.01 eV per atom, and by 0.02 in oxides."], "values": {"formation energy": -2.861}, "magnetic_order": "none", "vCPU_hours": 0.11, "longest_run": "Our DFT code, LDA relaxation (7 atoms, 400 k-points, 6 steps): 18 s on 4 vCPUs (Intel Xeon)"}], "GGAs": [{"method": "BLYP", "program": "our DFT code", "values": {"formation energy": -2.662}, "magnetic_order": "none", "vCPU_hours": 0.72, "longest_run": "Our DFT code, BLYP single point (14 atoms, 432 k-points, spin-polarised): 61 s on 16 vCPUs (Intel Xeon)"}, {"method": "PBE", "program": "VASP 6.6.1", "values": {"formation energy": -2.553}, "magnetic_order": "ferromagnetic, undecided"}, {"method": "PBE", "program": "our DFT code", "values": {"formation energy": -2.533}, "magnetic_order": "none", "vCPU_hours": 0.84, "longest_run": "Our DFT code, PBE single point (14 atoms, 504 k-points, spin-polarised): 56 s on 16 vCPUs (Intel Xeon)"}, {"method": "PBEsol", "program": "our DFT code", "values": {"formation energy": -2.613}, "magnetic_order": "none", "vCPU_hours": 0.35, "longest_run": "Our DFT code, PBEsol single point (14 atoms, 144 k-points, spin-polarised, light settings): 46 s on 4 vCPUs (Intel Xeon)"}, {"method": "PBEsol", "program": "VASP 6.6.1", "values": {"formation energy": -2.638}, "magnetic_order": "none"}, {"method": "revPBE", "program": "our DFT code", "values": {"formation energy": -2.39}, "magnetic_order": "none", "vCPU_hours": 0.7, "longest_run": "Our DFT code, revPBE single point (14 atoms, 432 k-points, spin-polarised): 48 s on 16 vCPUs (Intel Xeon)"}, {"method": "RPBE", "program": "our DFT code", "values": {"formation energy": -2.378}, "magnetic_order": "none", "vCPU_hours": 0.86, "longest_run": "Our DFT code, RPBE single point (14 atoms, 432 k-points, spin-polarised): 57 s on 16 vCPUs (Intel Xeon)"}], "GGAs with dispersion forces": [{"method": "BEEF-vdW", "program": "VASP 6.6.1", "values": {"formation energy": -2.59}, "magnetic_order": "ferromagnetic, undecided"}, {"method": "optB86b-vdW", "program": "VASP 6.6.1", "values": {"formation energy": -2.75}, "magnetic_order": "ferromagnetic, undecided"}, {"method": "optB88-vdW", "program": "VASP 6.6.1", "values": {"formation energy": -2.831}, "magnetic_order": "ferromagnetic, undecided"}, {"method": "PBE+D3", "program": "our DFT code", "values": {"formation energy": -2.594}, "magnetic_order": "none", "vCPU_hours": 0.78, "longest_run": "Our DFT code, PBE+D3 single point (14 atoms, 504 k-points, spin-polarised): 68 s on 16 vCPUs (Intel Xeon)"}, {"method": "rev-vdW-DF2", "program": "VASP 6.6.1", "values": {"formation energy": -2.739}, "magnetic_order": "ferromagnetic, undecided"}, {"method": "revPBE+D3", "program": "our DFT code", "values": {"formation energy": -2.504}, "magnetic_order": "antiferromagnetic, undecided", "vCPU_hours": 0.86, "longest_run": "Our DFT code, revPBE+D3 single point (14 atoms, 504 k-points, spin-polarised): 60 s on 16 vCPUs (Intel Xeon)"}, {"method": "rVV10", "program": "VASP 6.6.1", "values": {"formation energy": -2.763}, "magnetic_order": "ferromagnetic, undecided"}, {"method": "vdW-DF-cx", "program": "VASP 6.6.1", "values": {"formation energy": -2.696}, "magnetic_order": "none"}, {"method": "vdW-DF2", "program": "VASP 6.6.1", "values": {"formation energy": -2.885}, "magnetic_order": "ferromagnetic, undecided"}, {"method": "vdW-DF3-opt2", "program": "VASP 6.6.1", "values": {"formation energy": -2.773}, "magnetic_order": "ferromagnetic, undecided"}], "meta-GGAs": [{"method": "LAK", "program": "VASP 6.6.1", "values": {"formation energy": -2.874}, "magnetic_order": "antiferromagnetic"}, {"method": "MS2", "program": "VASP 6.6.1", "values": {"formation energy": -2.657}, "magnetic_order": "antiferromagnetic"}, {"method": "revTPSS", "program": "VASP 6.6.1", "notes": ["In our tests this functional took one or more elements, which it isn't run on, to energies that seem too low by over 0.1 eV per atom. A compound could do the same."], "values": {"formation energy": -2.588}, "magnetic_order": "ferromagnetic, undecided"}, {"method": "r²SCAN", "program": "our DFT code", "values": {"formation energy": -2.826}, "magnetic_order": "antiferromagnetic", "vCPU_hours": 5.1, "longest_run": "Our DFT code, r²SCAN relaxation (7 atoms, 400 k-points, spin-polarised, 7 steps): 5.1 min on 16 vCPUs (Intel Xeon)"}, {"method": "r²SCAN", "program": "VASP 6.6.1", "values": {"formation energy": -2.843}, "magnetic_order": "antiferromagnetic"}, {"method": "r²SCAN+D3", "program": "our DFT code", "values": {"formation energy": -2.857}, "magnetic_order": "antiferromagnetic", "vCPU_hours": 4.3, "longest_run": "Our DFT code, r²SCAN+D3 relaxation (14 atoms, 200 k-points, spin-polarised, 6 steps): 3.9 min on 16 vCPUs (Intel Xeon)"}, {"method": "r²SCAN+D4", "program": "our DFT code", "values": {"formation energy": -2.869}, "magnetic_order": "antiferromagnetic", "vCPU_hours": 2.8, "longest_run": "Our DFT code, r²SCAN+D4 relaxation (14 atoms, 200 k-points, spin-polarised, 6 steps): 2.1 min on 16 vCPUs (AMD EPYC)"}, {"method": "r²SCAN+rVV10", "program": "our DFT code", "values": {"formation energy": -2.884}, "magnetic_order": "antiferromagnetic", "vCPU_hours": 2.7, "longest_run": "Our DFT code, r²SCAN+rVV10 relaxation (14 atoms, 200 k-points, spin-polarised, 6 steps): 2.7 min on 16 vCPUs (Intel Xeon)"}, {"method": "SCAN", "program": "VASP 6.6.1", "values": {"formation energy": -2.87}, "magnetic_order": "antiferromagnetic"}], "functionals with a Hubbard U": [{"method": "r²SCAN+U", "program": "our DFT code", "is_fitted_to_such_measurements": true, "notes": ["The reference energies of O₂, F₂, Cl₂ and each metal with a U, and most values of U, were fitted to measured formation enthalpies, which may have included this crystal's."], "values": {"formation energy": -2.898}, "magnetic_order": "antiferromagnetic", "vCPU_hours": 0.67, "longest_run": "Our DFT code, r²SCAN+U relaxation (7 atoms, 400 k-points, spin-polarised, 7 steps): 29 s on 16 vCPUs (AMD EPYC)"}], "hybrid functionals": [{"method": "B3LYP", "program": "our DFT code", "values": {"formation energy": -2.818}, "magnetic_order": "antiferromagnetic", "vCPU_hours": 25, "longest_run": "Our DFT code, B3LYP relaxation (14 atoms, 64 k-points, spin-polarised, 7 steps): 25 min on 16 vCPUs (Intel Xeon)"}, {"method": "HSE06", "program": "our DFT code", "values": {"formation energy": -2.676}, "magnetic_order": "antiferromagnetic", "vCPU_hours": 19, "longest_run": "Our DFT code, HSE06 relaxation (14 atoms, 64 k-points, spin-polarised, 7 steps): 20 min on 16 vCPUs (AMD EPYC)"}, {"method": "HSE06+D3", "program": "our DFT code", "values": {"formation energy": -2.743}, "magnetic_order": "antiferromagnetic", "vCPU_hours": 15, "longest_run": "Our DFT code, HSE06+D3 relaxation (14 atoms, 64 k-points, spin-polarised, 7 steps): 13 min on 16 vCPUs (Intel Xeon)"}, {"method": "HSEsol", "program": "our DFT code", "values": {"formation energy": -2.752}, "magnetic_order": "antiferromagnetic", "vCPU_hours": 23, "longest_run": "Our DFT code, HSEsol relaxation (14 atoms, 64 k-points, spin-polarised, 7 steps): 22 min on 16 vCPUs (Intel Xeon)"}, {"method": "PBE0", "program": "our DFT code", "values": {"formation energy": -2.705}, "magnetic_order": "antiferromagnetic", "vCPU_hours": 18, "longest_run": "Our DFT code, PBE0 relaxation (14 atoms, 64 k-points, spin-polarised, 4 steps): 8.8 min on 16 vCPUs (Intel Xeon)"}, {"method": "r²SCAN0", "program": "our DFT code", "values": {"formation energy": -2.927}, "magnetic_order": "antiferromagnetic", "vCPU_hours": 20, "longest_run": "Our DFT code, r²SCAN0 relaxation (14 atoms, 64 k-points, spin-polarised, 7 steps): 20 min on 16 vCPUs (Intel Xeon)"}, {"method": "r²SCANh", "program": "our DFT code", "values": {"formation energy": -2.862}, "magnetic_order": "antiferromagnetic", "vCPU_hours": 22, "longest_run": "Our DFT code, r²SCANh relaxation (14 atoms, 64 k-points, spin-polarised, 6 steps): 15 min on 16 vCPUs (Intel Xeon)"}]}, "without_a_value": [{"methods": ["AM05 in VASP"], "why": "It ran, and gave no value of this that we count. Its report says: Elemental O couldn't be calculated in AM05, so there is no formation energy."}, {"methods": ["r²SCAN in ABINIT"], "why": "Our set-up doesn't run it."}, {"methods": ["r²SCAN-L in VASP"], "why": "Our set-up doesn't run it."}, {"methods": ["OFR2 in VASP"], "why": "Our set-up doesn't run it."}]}